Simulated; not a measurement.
{"formula": "Y3Rh4P4", "space_group": "Immm", "property": "optical response and colour of a metal", "method": {"name": "r²SCAN", "program": "dft", "known_error": "In our tests on 21 metals, its reflectance near 633 nm missed the measured one by 4 percentage points in the median, but by 19 to 28 in copper, TiN and AuAl₂, and in an earlier test by 38 in VN."}, "notes": ["The spectrum is that of independent particles, without local fields or spin–orbit coupling. The free electrons' damping isn't calculated, but taken as 0.1 eV. The transitions between bands are smeared by 0.1 eV, and their lifetimes, which would smooth peaks and dips, are left out.", "A reflectance is a flat surface's at normal incidence, and the colour is that of its mirror reflection in daylight. They and ε are means over polarisations. The film is free-standing and has that mean ε, and the sunlight is AM1.5G. The sphere is far smaller than the wavelength, and a value for a range is a mean over photon energy.", "The lowest plasmon is taken as the first energy at which ε₁ rises through zero with an ε₂ under 2, or under 5 if that zero is sharp. The strongest peak of energy loss can lie far higher. Over 8 eV ε₁ often grazes zero, so the plasmon can be many eV wide, and another zero could have counted. Its energy hasn't been tested against measurement."], "structure": {"cell": {"a": 3.957, "b": 6.93, "c": 13.188}, "sites": [["Y", "2a", 0, 0, 0], ["Y", "4j", 0.5, 0, 0.3785], ["Rh", "8l", 0, 0.2983, 0.3233], ["P", "4h", 0, 0.2086, 0.5], ["P", "4i", 0, 0, 0.2199]], "relaxed_in": "r²SCAN", "starting_structure": "a calculated one from the Alexandria database"}, "values": {"unscreened_plasma_energy_of_free_electrons_eV": 2.79, "least_unscreened_plasma_energy_over_polarisations_eV": 1.9, "polarisation_of_plasmon_and_onset": "along a", "lowest_plasmon_eV": 18.68, "interband_onset_eV": null, "reflectance_percent": {"450 nm": 46, "550 nm": 47, "633 nm": 45, "650 nm": 46}, "permittivity_at_633_nm": {"ε1": 6.8, "ε2": 17}, "interband_ε2": {"0.5 eV": 33, "0.75 eV": 27, "1 eV": 26, "1.25 eV": 22, "1.5 eV": 15, "2 eV": 17, "3 eV": 14, "5 eV": 8.8}, "colour_CIELAB": {"L*": 74, "a*": -1, "b*": 0, "C*": 1}, "sunlight_absorbed_by_an_opaque_piece_percent": 51, "daylight_through_a_10_nm_film_percent": 26, "width_of_hyperbolic_range_eV": 0.0, "absorption_of_a_small_sphere_in_water_um2_per_um3": {"400 to 700 nm": 13, "700 to 1350 nm": 6.1}, "mean_interband_ε2_from_800_to_2500_nm": 24}, "ground_state": {"method": "r²SCAN", "program": "dft", "energy_above_hull_meV_per_atom": 75, "magnetic_order": "none"}, "notes_on_the_results": {"notes": ["The free electrons' plasma energy is 2.79 eV (3.6 along a, 1.9 along b and 2.6 along c). The plasmon is given for light polarised along a, where the crystal conducts best. That polarisation's ε₁ first rises through zero at 0.91 eV, but with an ε₂ of 20 that is too damped to count as a plasmon. The lowest zero that is sharp, or has little loss, is the plasmon at 18.68 eV.", "For light polarised along a, the ε₂ of the transitions between bands is already over 1 at 0.3 eV, the lowest energy that is looked at, so no onset is given. A clear window, in which it stays under 1 just above the plasmon, is looked for only where the plasmon lies under 5 eV.", "At 633 nm, by axis, ε is 5.9 + 9.4i along a, 5.4 + 26i along b and 9.1 + 16i along c. Depending on the polarisation, it reflects 35% along a, 55% along b and 45% along c, a contrast of 20 points.", "The absorption of a small sphere of it in water has no strong, clear peak between 0.5 and 5 eV, but rises to 44 μm² per μm³ by 5 eV. The sphere's plasmon needs ε₁ near −3.5 and a small ε₂.", "From 2.61 eV to 3.63 eV, ε₁ is negative for one polarisation and positive for another, and that is the widest of several such stretches. But to count as hyperbolic it has to be larger in size than ε₂ in both, and no such range is 0.05 eV wide. Within that stretch it comes nearest at 3.28 eV, where ε is 2.5 + 12i along a, −1.5 + 12i along b and 4.0 + 14i along c."]}, "run_times": {"this_property": ["r²SCAN single point with independent-particle optics (11 atoms, 432 k-points, 151 bands, k·p interpolation between the k-points): 2.0 min on 4 vCPUs (AMD EPYC)."]}}